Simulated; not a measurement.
{"subject": "A step of wet etching: the Si–Br bond of Si(SiH₃)₃–Br, attacked in water by HF₂⁻, with no further water molecules", "context": "The cluster is a free molecule that stands for one site of silicon after a halogen's etch, with no lattice to hold it. The etchant is met in buffered and dilute HF. Clusters and etchants are crossed systematically, so this needn't be a workable etch, and one step's rate isn't a film's etch rate.", "cluster_smiles": "[SiH3][Si:1]([SiH3])([SiH3])[Br:2]", "etchant_smiles": "[F-:3].F", "numbered_atoms": "1 is the centre, 2 leaves it, and 3 or an atom like it attacks. Protons on N, O, S and halogens are free to move, so the names are of the starting forms.", "total_charge": -1, "method": {"search": "A learned potential (OrbMol-v2), with a correction for the solvent that we fitted to DFT, searched at random for the complexes, intermediates and saddles, with protons passing directly or by way of the other molecules. It kept only paths on which the named etchant breaks the named bond, though a water may bind the centre too, and which leave the cluster's other bonds whole. So an attack by another of the molecules, on another bond or on a capping group may be faster. Most of that search ran on a quicker network that we taught to copy the potential, which then refined the lowest. All structures are closed shells, so no path by way of radicals, or of the solid's own electrons and holes, was searched.", "structures_and_vibrations": "B3LYP-D4 in PySCF, in a C-PCM continuum of water with SMD's radii (but at least 2 Å for metals), then converged the lowest candidates, followed each saddle downhill to both its ends by relaxations in short steps, and gave the vibrations, by differences of its forces. Its basis is def2-SVP on H to F, and def2-TZVP on heavier atoms without the main groups' f functions, with diffuse functions on N, chalcogens and halogens. Every structure, vibration and energy here is from DFT or beyond. ", "energies": "Final energies are single points by PySCF, in the def2-TZVPD basis with density fitting, in SMD's continuum of water at 25 °C, with SMD18's radii for Br and I and at least 2 Å for each metal. Elements past Kr have def2's scalar-relativistic core potentials, and there is no other relativity, no spin–orbit coupling and no counterpoise correction. The second continuum is C-PCM, with 1.2 times the van der Waals radii (1.32 Å for H, and at least 2.4 Å for metals) and no surface tensions. The values in a vacuum are on the same structures. There most ions with two or more negative charges don't bind their last electrons, which only the basis holds in. CCSD(T) is a composite estimate of its basis limit in a vacuum, with ωB97M-V's solvation energy added: Hartree–Fock in quadruple zeta, MP2's correlation extrapolated from triple and quadruple zeta (both by PySCF), and Psi4's DLPNO-CCSD(T) less its local MP2 in triple zeta, with its normal cut-offs, but for a tight one on pairs and looser ones on triples. The bases are jun-cc-pV(n+d)Z for H, B to F and Al to Cl, cc-pwCVnZ for the d block, and aug-cc-pwCVnZ less its highest diffuse shell for the heavier p block, with core potentials from Cu on. The d block's outer cores and the heavier p block's d shells are correlated, and other cores are frozen. On 14 small reactions of ours, the local approximation was 0.014 eV (0.6% of their mean size) from canonical CCSD(T) on average, and at most 0.04 eV (3%), and bound every complex a little too weakly.", "charges_and_bond_orders": "Charges, Wiberg's bond orders (both in intrinsic atomic orbitals) and frontier levels are ωB97M-V's in SMD. Atoms are numbered by their lines in that point's own structure, and angles are in degrees.", "free_energies": "A free energy adds to each method's energy the zero-point and thermal terms of a rigid rotor and harmonic oscillator, with Grimme's free-rotor entropy for soft modes, at 1 mol/L. Each state is the lowest arrangement that was found for it, with no symmetry number or entropy of conformers, so values are for one bond. Changes of conformer and of hydrogen bonds, the moves of protons away from an intermediate's centre or within the reactants' and products' complexes, and a metal's uptake of water are all taken to be fast.", "barriers_and_rates": "The barrier is the largest rise in free energy along the path, from the separate reactants, their complex, or any intermediate that is reached before that rise's top. B3LYP-D4, with estimated thermal terms, judges which minima off the path are so reached. But where such a minimum seemed deep enough to raise the barrier, and its way in lay within about 30 kJ/mol of that top, ωB97M-V at 25 °C settles it for all methods. Every method's barrier is along the path that is lowest by ωB97M-V, which needn't be its own lowest. Rates are Eyring's, with no tunnelling or recrossing. The continuum is that of pure water at 25 °C at every temperature, which is a rough stand-in for a hot or concentrated bath, and its own entropy is counted in the energy. Bringing molecules together costs a gas's entropy here, so a barrier from the separate reactants probably grows too fast with temperature, by roughly 15 kJ/mol in 100 K, and these rates give no reliable activation energy."}, "known_errors": "These calculations missed their check against measurements, in every method. On 31 measured rates of molecules in water, ωB97M-V's barriers are 13 kJ/mol (17%) off on average, which is over a hundredfold in rate. It orders 49 of 53 clearly different pairs of molecules' rates rightly, but its differences are about as far off as the measured ones are large. Against 19 etch rates of Si, Ge and their compounds, each taken as one site's barrier, it's 27 kJ/mol (30%) off, and orders only 16 of 21 clear pairs rightly, so it doesn't predict selectivities. Its 22 activation energies are 30 kJ/mol (51%) too low on average. No molecule tested an oxidation, fluoride's attack on Si, or any bond of Si or Ge but Si–O, and nothing tested HfO₂, ZrO₂, a low-k film or any III–V compound but AlN. The continuum alone hydrates a small ion too weakly, so with few waters the separate reactants lie too high, by tens of kJ/mol where there are none, and the levels above them are too low. The barrier can still be much higher, with so little water to carry a proton or hydrate the group that leaves. In our own tests, three new searches in place of the one, with an earlier and less thorough way of following them up, moved 102 barriers by 4 kJ/mol (6%) on average, 13 of them by over 10, and by at most 26. Converging and vibrating the structures again in a triple-zeta basis on every atom moved 21 smaller cases' barriers by 1.2 kJ/mol (1.4%) on average, and by at most 4. The forces leave out the grid's response. Adding it, on a finer grid, moved 34 structures' free energies by 0.3 kJ/mol on average (0.4% of a typical barrier), and by at most 3.", "separate_reactants": {"about": "The zero of every level is the cluster alone at 1 mol/L, and the etchant together with its waters at 1 mol/L, each in the continuum.", "cluster": {"centre": "Si2", "centre's_charge": 0.14, "centre's_neighbours": [{"atoms": "Si2–Br5", "group": "Br, which leaves", "length_ang": 2.303, "bond_order": 0.86, "charge": -0.32, "hydrogen_bonds_accepted": 0}, {"atoms": "Si2–Si1", "group": "SiH₃", "length_ang": 2.346, "bond_order": 0.97, "charge": 0.42, "angle_from_the_leaving_atom": 106}, {"atoms": "Si2–Si3", "group": "SiH₃", "length_ang": 2.346, "bond_order": 0.97, "charge": 0.42, "angle_from_the_leaving_atom": 106}, {"atoms": "Si2–Si4", "group": "SiH₃", "length_ang": 2.346, "bond_order": 0.97, "charge": 0.42, "angle_from_the_leaving_atom": 106}], "highest_filled_eV": -9.547, "lowest_empty_eV": 0.407}, "etchant_with_its_waters": {"molecules": "HF₂⁻", "highest_filled_eV": -11.583}}, "mechanism": "associative: the centre takes a new group, and the bond breaks afterwards", "lowest_path_found": [{"point": "held point 1", "what": "No lower saddle was found for this part, in which Si2–F7 forms and H17 moves from F7 to F6. In its place this is the structure relaxed with Si2–F7 held apart, from which DFT falls to the bonded side when it's let go.", "force_left_on_that_bond_eV_per_ang": 0.04, "free_energy_at_25_C_kJ_per_mol": {"ωB97M-V": 20.9, "PBE0-D3(BJ)": 31.1, "r²SCAN-D4": 21.4, "LC-ωPBE-D3(BJ)": 29.7, "CCSD(T)": 27.2, "ωB97M-V in C-PCM": 23.1}, "energy_without_thermal_terms_by_ωB97M-V_kJ_per_mol": -23.1, "centre": "Si2", "centre's_charge": 0.15, "centre's_neighbours": [{"atoms": "Si2–Br5", "group": "Br, which leaves", "length_ang": 2.327, "bond_order": 0.83, "charge": -0.35, "hydrogen_bonds_accepted": 0}, {"atoms": "Si2–Si1", "group": "SiH₃", "length_ang": 2.346, "bond_order": 0.97, "charge": 0.44, "angle_from_the_leaving_atom": 103}, {"atoms": "Si2–Si3", "group": "SiH₃", "length_ang": 2.346, "bond_order": 0.97, "charge": 0.44, "angle_from_the_leaving_atom": 103}, {"atoms": "Si2–Si4", "group": "SiH₃", "length_ang": 2.355, "bond_order": 0.97, "charge": 0.43, "angle_from_the_leaving_atom": 106}, {"atoms": "Si2–F7", "group": "FH", "length_ang": 3.279, "bond_order": 0, "charge": -0.67, "hydrogen_bonds_accepted": 0, "angle_from_the_leaving_atom": 171}]}, {"point": "intermediate 1", "what": "an adduct", "molecules": "Si₄H₉BrF⁻ + HF", "free_energy_at_25_C_kJ_per_mol": {"ωB97M-V": -33.0, "PBE0-D3(BJ)": -17.7, "r²SCAN-D4": -23.2, "LC-ωPBE-D3(BJ)": -15.3, "CCSD(T)": -28.9, "ωB97M-V in C-PCM": -41.8}, "energy_without_thermal_terms_by_ωB97M-V_kJ_per_mol": -82.5, "centre": "Si2", "centre's_charge": 0.42, "centre's_neighbours": [{"atoms": "Si2–Br5", "group": "Br, which leaves", "length_ang": 2.866, "bond_order": 0.27, "charge": -0.68, "hydrogen_bonds_accepted": 0}, {"atoms": "Si2–Si1", "group": "SiH₃", "length_ang": 2.341, "bond_order": 0.98, "charge": 0.4, "angle_from_the_leaving_atom": 81}, {"atoms": "Si2–Si3", "group": "SiH₃", "length_ang": 2.341, "bond_order": 0.98, "charge": 0.4, "angle_from_the_leaving_atom": 80}, {"atoms": "Si2–Si4", "group": "SiH₃", "length_ang": 2.34, "bond_order": 0.98, "charge": 0.41, "angle_from_the_leaving_atom": 81}, {"atoms": "Si2–F7", "group": "F", "length_ang": 1.754, "bond_order": 0.43, "charge": -0.59, "hydrogen_bonds_accepted": 1, "angle_from_the_leaving_atom": 180}]}, {"point": "held point 2", "what": "No clearly lower saddle was found for this part, in which Si2–Br5 breaks. So B3LYP-D4 held that bond at a series of lengths, and relaxed each structure from its neighbour, starting from an arrangement that the learned potential had searched for. All of that scan lies under a minimum with the bond whole, in another arrangement, so this is that minimum, with the bond held. Any barrier between the two arrangements isn't counted.", "scan's_lengths_ang": [2.88, 2.91, 3.06], "scan's_B3LYP-D4_energies_above_a_minimum_with_the_bond_whole_kJ_per_mol": [-3.2, -4.3, -7.3], "free_energy_at_25_C_kJ_per_mol": {"ωB97M-V": -32.6, "PBE0-D3(BJ)": -17.2, "r²SCAN-D4": -22.7, "LC-ωPBE-D3(BJ)": -14.8, "CCSD(T)": -28.5, "ωB97M-V in C-PCM": -41.4}, "energy_without_thermal_terms_by_ωB97M-V_kJ_per_mol": -82.5, "centre": "Si2", "centre's_charge": 0.42, "centre's_neighbours": [{"atoms": "Si2–Br5", "group": "Br, which leaves", "length_ang": 2.866, "bond_order": 0.27, "charge": -0.68, "hydrogen_bonds_accepted": 0}, {"atoms": "Si2–Si1", "group": "SiH₃", "length_ang": 2.341, "bond_order": 0.98, "charge": 0.4, "angle_from_the_leaving_atom": 81}, {"atoms": "Si2–Si3", "group": "SiH₃", "length_ang": 2.341, "bond_order": 0.98, "charge": 0.4, "angle_from_the_leaving_atom": 80}, {"atoms": "Si2–Si4", "group": "SiH₃", "length_ang": 2.34, "bond_order": 0.98, "charge": 0.41, "angle_from_the_leaving_atom": 81}, {"atoms": "Si2–F7", "group": "F", "length_ang": 1.754, "bond_order": 0.43, "charge": -0.59, "hydrogen_bonds_accepted": 1, "angle_from_the_leaving_atom": 180}]}, {"point": "the products' complex", "molecules": "Si₄H₉F + Br⁻ + HF", "free_energy_at_25_C_kJ_per_mol": {"ωB97M-V": -44.4, "PBE0-D3(BJ)": -30.1, "r²SCAN-D4": -36.9, "LC-ωPBE-D3(BJ)": -28.8, "CCSD(T)": -39.8, "ωB97M-V in C-PCM": -50.5}, "energy_without_thermal_terms_by_ωB97M-V_kJ_per_mol": -91.9, "centre": "Si2", "centre's_charge": 0.51, "centre's_neighbours": [{"atoms": "Si2–Br5", "group": "Br, which leaves", "length_ang": 3.137, "bond_order": 0.14, "charge": -0.64, "hydrogen_bonds_accepted": 1}, {"atoms": "Si2–Si1", "group": "SiH₃", "length_ang": 2.35, "bond_order": 0.97, "charge": 0.38}, {"atoms": "Si2–Si3", "group": "SiH₃", "length_ang": 2.349, "bond_order": 0.97, "charge": 0.38}, {"atoms": "Si2–Si4", "group": "SiH₃", "length_ang": 2.349, "bond_order": 0.97, "charge": 0.38}, {"atoms": "Si2–F6", "group": "F", "length_ang": 1.682, "bond_order": 0.53, "charge": -0.62, "hydrogen_bonds_accepted": 0}]}], "barrier": {"at_25_C_kJ_per_mol": {"ωB97M-V": 20.9, "PBE0-D3(BJ)": 31.1, "r²SCAN-D4": 21.4, "LC-ωPBE-D3(BJ)": 29.7, "CCSD(T)": 27.2, "ωB97M-V in C-PCM": 23.1}, "range_over_the_methods_kJ_per_mol": 10.2, "that_range_as_percent_of_ωB97M-V's_barrier": 49, "by_ωB97M-V_it_runs": "from the separate reactants to held point 1", "its_parts_by_ωB97M-V_kJ_per_mol": {"energy_in_a_vacuum": -113.2, "the_continuum": 90.2, "zero_point_energy": 4.7, "thermal_enthalpy": 0.6, "minus_T_times_entropy": 38.6}, "the_same_rise_by_the_structures'_B3LYP-D4_kJ_per_mol": 32.7}, "rates": [{"celsius": 25, "barrier_by_ωB97M-V_kJ_per_mol": 20.9, "log10_of_the_rate_per_second_with_1_mol_per_L_of_etchant": {"ωB97M-V": 9.1, "PBE0-D3(BJ)": 7.3, "r²SCAN-D4": 9.0, "LC-ωPBE-D3(BJ)": 7.6, "CCSD(T)": 8.0, "ωB97M-V in C-PCM": 8.7}, "log10_of_the_dilute_rate_constant_from_the_separate_reactants_by_ωB97M-V_L_per_mol_s": 9.1}, {"celsius": 80, "barrier_by_ωB97M-V_kJ_per_mol": 28.3, "log10_of_the_rate_per_second_with_1_mol_per_L_of_etchant": {"ωB97M-V": 8.7, "PBE0-D3(BJ)": 7.2, "r²SCAN-D4": 8.6, "LC-ωPBE-D3(BJ)": 7.4, "CCSD(T)": 7.8, "ωB97M-V in C-PCM": 8.3}}], "no_reactants'_complex": "By ωB97M-V at 25 °C, the lowest that was found lies above both the separate reactants and a saddle or held point that leads on from it, so it's left out, and the path starts from the separate reactants.", "net_reaction": {"about": "That bond's reaction with the neutral reagent, between separate molecules in the continuum with no explicit water, each at 1 mol/L but for water, which is pure. Against eight measured equilibria, ωB97M-V's net reactions are 28 kJ/mol (109%) too favourable for the four in which HF replaces a borate's OH, and 6 (47%) off on average for the rest. Against the NBS tables (Wagman et al., J. Phys. Chem. Ref. Data 11, Suppl. 2, 1982), ωB97M-V in SMD hydrates a lone HF 14 kJ/mol (43%) too weakly, and a water 4 kJ/mol (16%) too strongly, which by itself makes the side with HF too high.", "smiles": "F + [SiH3][Si]([SiH3])([SiH3])Br >> Br + F[Si]([SiH3])([SiH3])[SiH3]", "free_energy_at_25_C_kJ_per_mol": {"ωB97M-V": -4.9, "PBE0-D3(BJ)": 5.1, "r²SCAN-D4": -7.2, "LC-ωPBE-D3(BJ)": -0.6, "CCSD(T)": -0.7, "ωB97M-V in C-PCM": -8.6}, "energy_without_thermal_terms_by_ωB97M-V_kJ_per_mol": 3.7}, "starts_in_the_search": 31465, "doubts": ["Some of these results are doubtful; see the notes after them."], "series": ["Si–Br, with H or SiH₃ on the centre, in which what changes is the number of SiH₃ groups on the centre", "Si(SiH₃)₃–Br with each etchant"], "structures_ang": {"the separate cluster": ["Si 1.921 -0.595 1.038", "Si -0.146 0.277 0.353", "Si -1.798 -1.371 0.111", "Si 0.032 1.670 -1.526", "Br -0.856 1.632 2.076", "H 1.742 -1.371 2.292", "H 2.877 0.517 1.278", "H 2.455 -1.486 -0.024", "H -1.923 -2.139 1.376", "H -3.098 -0.729 -0.208", "H -1.415 -2.291 -0.992", "H 0.496 0.867 -2.688", "H -1.294 2.265 -1.833", "H 1.008 2.754 -1.251"], "held point 1": ["Si 1.020 -0.679 1.908", "Si -0.383 -0.744 0.029", "Si 0.658 -0.642 -2.071", "Si -2.259 0.669 0.209", "Br -1.216 -2.916 0.084", "F 2.202 1.201 -0.193", "F 0.309 2.460 0.002", "H 2.338 -1.292 1.606", "H 0.369 -1.500 2.967", "H 1.197 0.691 2.444", "H 0.731 0.737 -2.609", "H -0.172 -1.450 -3.009", "H 2.010 -1.253 -2.023", "H -2.397 1.532 -0.990", "H -3.480 -0.176 0.311", "H -2.181 1.510 1.429", "H 1.254 1.853 -0.095"], "intermediate 1": ["Si -1.983 -1.031 0.301", "Si 0.101 -0.058 -0.135", "Si 0.498 2.060 0.779", "Si 1.118 -0.559 -2.182", "Br -1.533 1.527 -1.877", "F 1.060 -1.393 3.395", "F 1.107 -1.031 0.920", "H -2.570 -1.636 -0.922", "H -2.940 -0.044 0.863", "H -1.834 -2.125 1.308", "H 1.133 2.970 -0.208", "H 1.431 1.948 1.941", "H -0.754 2.682 1.281", "H 0.169 -1.216 -3.116", "H 2.256 -1.504 -1.969", "H 1.674 0.658 -2.827", "H 1.069 -1.247 2.447"], "held point 2": ["Si -1.983 -1.031 0.301", "Si 0.101 -0.058 -0.135", "Si 0.498 2.060 0.779", "Si 1.118 -0.559 -2.182", "Br -1.533 1.527 -1.877", "F 1.060 -1.393 3.395", "F 1.107 -1.031 0.920", "H -2.570 -1.636 -0.922", "H -2.940 -0.044 0.863", "H -1.834 -2.125 1.308", "H 1.133 2.970 -0.208", "H 1.431 1.948 1.941", "H -0.754 2.682 1.281", "H 0.169 -1.216 -3.116", "H 2.256 -1.504 -1.969", "H 1.674 0.658 -2.827", "H 1.069 -1.247 2.447"], "the products' complex": ["Si 0.922 -1.570 -1.862", "Si 0.432 0.456 -0.777", "Si 1.644 0.838 1.199", "Si -1.857 0.973 -0.660", "Br -0.695 -1.713 1.190", "F 1.042 1.613 -1.834", "F -1.854 -0.141 3.491", "H 1.610 -1.266 -3.151", "H -0.305 -2.342 -2.185", "H 1.837 -2.426 -1.064", "H 2.575 1.984 0.969", "H 2.473 -0.332 1.582", "H 0.766 1.208 2.336", "H -2.706 -0.135 -1.166", "H -2.121 2.162 -1.524", "H -2.286 1.327 0.716", "H -1.475 -0.635 2.741"]}, "notes_on_the_results": {"doubts": ["The highest point of the climb is held point 1, and no saddle, so the barrier is only a rough one."]}, "run_times": ["search by a learned potential (OrbMol-v2) plus a model of solvation, 7 runs (3 to 17 atoms): 19 to 1,029 s each on 16 vCPUs (AMD EPYC, Intel Xeon).", "convergence of saddles, with the descents to their ends, by B3LYP-D4 in C-PCM water, in PySCF, 8 runs (17 atoms): 123 to 704 s each on 8 vCPUs (AMD EPYC, Intel Xeon).", "relaxation of the lowest candidates by B3LYP-D4 in C-PCM water, in PySCF, 7 runs (14 to 17 atoms): 30 to 361 s each on 8 vCPUs (AMD EPYC, Intel Xeon).", "vibrations by B3LYP-D4 in C-PCM water, in PySCF, 7 runs (14 to 17 atoms): 146 to 393 s each on 16 vCPUs (AMD EPYC, Intel Xeon).", "def2-TZVPD single points in PySCF, in four functionals in SMD water, and in ωB97M-V also in C-PCM and a vacuum, 13 runs (2 to 17 atoms): 11 to 426 s each on 4 vCPUs (AMD EPYC, Intel Xeon).", "relaxed scan of a bond by B3LYP-D4 in C-PCM water, in PySCF (17 atoms): 72 s on 8 vCPUs (AMD EPYC).", "search by a learned potential (OrbMol-v2) plus a model of solvation, 3 runs (2 to 3 atoms): 11 to 18 s each on 4 vCPUs (AMD EPYC).", "relaxation of the lowest candidates by B3LYP-D4 in C-PCM water, in PySCF, 5 runs (2 to 14 atoms): 12 to 68 s each on 4 vCPUs (AMD EPYC).", "vibrations by B3LYP-D4 in C-PCM water, in PySCF, 3 runs (2 to 3 atoms): 6 to 7 s each on 4 vCPUs (AMD EPYC)."]}